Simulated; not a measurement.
{"subject": "Segregation of F as an interstitial to the coincidence interface of Si-terminated CoSi2(111) with two sheets of graphene", "series": ["Guests as interstitials at the coincidence interface of Si-terminated CoSi2(111) with two sheets of graphene, in which the guest changes", "F as an interstitial at the interfaces of CoSi2 (fluorite), in which the other material or the faces that meet changes"], "method": "Plane-wave PAW r²SCAN+rVV10, at a cutoff of 570 eV, with no spin–orbit coupling, zero-point energy or entropy. The periodic cell has 192 sites and one guest for every 1.10 nm² of the interface, 11.3 Å from its images. Its size is fixed, and its second interface, whose atoms are held, is 13.9 Å away across the CoSi2. The learned potential PET-MAD proposed forms at the interface from 63 starts. r²SCAN+rVV10 relaxed 15 of those forms, mostly the likeliest to be lowest. The perfect crystal, in a cell of 96 sites, was searched likewise. The potential also started the guest on the host's sites, with that atom pushed into a hole or onto the face, and in further holes. Forms that DFT found lower from those are included. Throughout, the perfect crystal included, the guest is an added atom. It may prefer another sort of site, which isn't compared here. A guest beside a vacancy wasn't tried, and a large one may lie lower there. Nor was it tried on the sites of the C or inside that, where it may lie lower. Relaxations ran to 0.015 eV/Å, looser than the program's default, on 4 k-points with a Gaussian smearing of 0.25 eV. Each energy is a single point on 27 k-points, at a smearing of 0.15 eV, with a search for lower electronic states, extrapolated to no smearing. In those the program solves a few k-points and interpolates to the rest, which isn't its default, and the search's trials take a coarser mesh. The other cells' meshes are about as dense. The other methods are such single points on r²SCAN+rVV10's lowest structures, scaled to their own volume of CoSi2: rev-vdW-DF2 (510 eV, lengths × 1.0081) and RPBE+D4 (510 eV, lengths × 0.994). Neighbours are an element's atoms up to 1.25 times as far as its nearest. A segregation energy is a form's energy less that of the guest's lowest form in the perfect crystal, so a negative one means that the interface binds it. The perfect crystal's lowest form was also relaxed in r²SCAN in a cell of 324 sites. That changes its lowest energy by -0.10 eV in r²SCAN, and the segregation energies count from there. r²SCAN+rVV10, rev-vdW-DF2 and RPBE+D4 take r²SCAN's change. Whether the guest would dissolve or precipitate isn't tested.", "known_errors": "In our tests on 6 cases at interfaces, twice the area moved the lowest segregation energy by 0.04 eV on average (8% of the mean size, and at most 0.11 eV), and the change in the work of separation by 0.07 eV on average (8% of the mean size, and at most 0.18 eV). Harder searches on other potentials found a form over 0.05 eV lower, in the bulk or at the interface, in none of 20 random cases, and on the faces in 4 of 20. None of those tests had a compound wire or SiO2. An added guest in a conducting compound has many forms. ", "lab_check": "Too few measurements could be compared to pass or fail our segregation energies at interfaces. Against the only one, a loosely measured enthalpy at Al's interface with Al₂O₃, r²SCAN bound the guest too weakly, by 57% of the measured size.", "clean_interface": {"method": "r²SCAN+rVV10", "surface_cells_of_wire_and_partner": [3, 7], "angle_between_their_shortest_lattice_vectors_deg": 10.9, "wire_strain_percent": 0, "partner_principal_strains_percent": [0.1, 0.1], "wire_thickness_A": 13.9, "partner_thickness_A": 6.7, "wire_atoms_in_a_full_layer": 27, "wire_atoms_added_at_the_interface": 0, "wires_outer_layers": [{"atoms": 27, "spacing_from_the_partners_first_layer_A": 4.1}], "pairs_across_the_interface": {"Co-C": {"shortest_A": 4.15}, "Si-C": {"shortest_A": 3.4}}, "a_layer_of_the_wire": "It has 3 planes, over which its values are means. The outermost plane is 3.41 Å from the partner's first layer.", "work_of_separation_J_m2": 0.4, "work_of_parting_one_layer_within_the_wire_J_m2": 3.67, "found_by": "learned potentials' searches over translations and the number of the wire's formula units, with the lowest forms relaxed in r²SCAN+rVV10. The orientation and termination were chosen, and the interface was kept sharp."}, "in_the_perfect_crystal": [{"form": "near a site of Co, whose atom it has pushed into a hole", "r²SCAN+rVV10": {"site_without_the_guest": {"neighbours": "8 Si at a mean 2.30 Å", "Voronoi_volume_A3": 10.5}, "guest_to_the_pushed_atom_A": 3.17, "guest_off_that_site_A": 0.94, "guest_to_neighbours_A": {"Si": [1.86, 1.86]}, "guest_Voronoi_volume_A3": 13.7, "largest_move_of_the_host_but_for_the_pushed_atom_A": 0.26, "guest_Bader_charge_e": -0.99}}, {"form": "interstitial", "r²SCAN+rVV10": {"nearest_site_of_the_clean_cell_A": 1.36, "guest_to_neighbours_A": {"Si": [1.78, 1.78], "Co": [1.89]}, "guest_Voronoi_volume_A3": 11.7, "largest_move_of_the_host_A": 0.53, "guest_Bader_charge_e": -0.97, "above_the_lowest_eV": 1.16}}], "at_the_interface": [{"form": "interstitial, 0.6 Å from the plane", "such_places_per_nm2": 8.2, "r²SCAN+rVV10": {"nearest_site_of_the_clean_cell_A": 1.53, "guest_to_neighbours_A": {"Si": [1.67], "Co": [2.11]}, "guest_Voronoi_volume_A3": 16.9, "largest_move_of_the_host_A": 0.16, "guest_Bader_charge_e": -0.88, "segregation_energy_eV": -2.67}}, {"form": "interstitial, 0.6 Å from the plane", "such_places_per_nm2": 8.2, "r²SCAN+rVV10": {"nearest_site_of_the_clean_cell_A": 1.5, "guest_to_neighbours_A": {"Si": [1.66], "Co": [2.13]}, "guest_Voronoi_volume_A3": 17.3, "largest_move_of_the_host_A": 0.17, "guest_Bader_charge_e": -0.88, "segregation_energy_eV": -2.64}}, {"form": "interstitial, 0.6 Å from the plane", "such_places_per_nm2": 8.2, "r²SCAN+rVV10": {"nearest_site_of_the_clean_cell_A": 1.51, "guest_to_neighbours_A": {"Si": [1.66], "Co": [2.12]}, "guest_Voronoi_volume_A3": 17.2, "largest_move_of_the_host_A": 0.23, "guest_Bader_charge_e": -0.88, "segregation_energy_eV": -2.63}}, {"form": "interstitial, 0.4 Å from the plane", "such_places_per_nm2": 2.73, "r²SCAN+rVV10": {"nearest_site_of_the_clean_cell_A": 1.35, "guest_to_neighbours_A": {"Si": [1.59]}, "guest_Voronoi_volume_A3": 19.9, "largest_move_of_the_host_A": 0.24, "guest_Bader_charge_e": -0.9, "segregation_energy_eV": -2.63}}, {"form": "interstitial, 0.4 Å from the plane", "such_places_per_nm2": 2.73, "r²SCAN+rVV10": {"nearest_site_of_the_clean_cell_A": 1.33, "guest_to_neighbours_A": {"Si": [1.59]}, "guest_Voronoi_volume_A3": 20.2, "largest_move_of_the_host_A": 0.27, "guest_Bader_charge_e": -0.9, "segregation_energy_eV": -2.56}}, {"form": "interstitial, 0.4 Å from the plane", "such_places_per_nm2": 2.73, "r²SCAN+rVV10": {"nearest_site_of_the_clean_cell_A": 1.33, "guest_to_neighbours_A": {"Si": [1.59]}, "guest_Voronoi_volume_A3": 20.3, "largest_move_of_the_host_A": 0.28, "guest_Bader_charge_e": -0.9, "segregation_energy_eV": -2.55}}], "lowest_form": {"segregation_energy_eV": {"r²SCAN+rVV10": -2.67, "rev-vdW-DF2": -2.53, "RPBE+D4": -3.04}, "agreement": "The methods agree on the sign. In r²SCAN+rVV10, rev-vdW-DF2 and RPBE+D4 the interface binds the guest. They span 0.51 eV, or 17% of the largest."}, "cohesion": {"method": "The cell is parted between its two materials by 13 Å of vacuum, with a dipole correction, and relaxed. The change in the work of separation is the guest's energy on the faces less that in its lowest form at the interface (Rice and Wang's measure), so a positive one strengthens it and a negative one embrittles it. This is ideal brittle parting, with no plasticity, and it matters only as far as the guest gathers there. r²SCAN+rVV10 relaxed 2 of the potential's forms on the faces. The two materials stay joined at the cell's second interface.", "lab_check": "This sort missed its lab check, of the sign of a guest's effect on adhesion. With the guest in the lowest form that counted on either face, r²SCAN (in some cases r²SCAN+rVV10) had the right sign in 12 of 13 cases where it lowers a measured adhesion, and in 6 of 11 where it raises one (3 of 11 before we found values on oxides' faces unsound, and stopped counting them). With the guest kept on the wire's face those were 9 of 13 and 9 of 11. Most of the measurements are loose, and a bare face can be far more reactive than a real one.", "with_the_guest_on_the_face_of_the_wire": {"form": "added, 1.6 Å beyond the outermost plane of the face of CoSi2", "r²SCAN+rVV10": {"guest_to_neighbours_A": {"Si": [1.61]}, "largest_move_of_the_host_A": 0.1, "guest_Bader_charge_e": -0.88, "change_in_work_function_eV": 0.17, "segregation_energy_eV": -3.17}, "change_in_work_of_separation_eV_per_guest": {"r²SCAN+rVV10": -0.5, "rev-vdW-DF2": -0.6, "RPBE+D4": -0.64}, "at_this_coverage": {"r²SCAN+rVV10": {"J_m2": -0.07, "percent_of_the_clean_work": -18.2}}, "agreement": "The methods agree on the sign. In r²SCAN+rVV10, rev-vdW-DF2 and RPBE+D4 it lowers the work of separation of the interface. They span 0.14 eV, or 22% of the largest."}, "with_the_guest_on_the_face_of_the_other_material": {"form": "added, 2.0 Å beyond the outermost plane of the face of C", "r²SCAN+rVV10": {"guest_to_neighbours_A": {"C": [1.52]}, "largest_move_of_the_host_A": 0.47, "guest_Bader_charge_e": -0.59, "change_in_work_function_eV": 0.84, "segregation_energy_eV": 0.18}, "change_in_work_of_separation_eV_per_guest": {"r²SCAN+rVV10": 2.84, "rev-vdW-DF2": 2.51, "RPBE+D4": 2.53}, "at_this_coverage": {"r²SCAN+rVV10": {"J_m2": 0.41, "percent_of_the_clean_work": 103.6}}, "agreement": "The methods agree on the sign. In r²SCAN+rVV10, rev-vdW-DF2 and RPBE+D4 it raises the work of this parting, which isn't the easiest. They span 0.33 eV, or 12% of the largest."}}, "structure": {"about": "The lowest form at the interface, relaxed in r²SCAN+rVV10, in Å, from the guest outwards. The interface is normal to z.", "cell": [[5.63, 9.751, 0.0], [-11.259, 0.0, 0.0], [0.0, 0.0, 20.642]], "atoms": "F 0.00 0.00 0.00; Si 1.01 -0.60 -1.18; Co -1.02 0.57 -1.75; C 0.88 -0.62 2.42; C -0.47 -1.09 2.41; C 1.14 0.77 2.40; C -1.54 -0.16 2.38; C 0.07 1.70 2.37; C -1.27 1.23 2.36; Si 0.90 1.62 -2.56; Si -0.97 -1.61 -2.55; Si -1.01 2.80 -1.17; Si -2.94 -0.55 -1.17; Co 2.77 0.54 -1.83; Co 0.91 -2.69 -1.83; C 1.95 -1.55 2.37; C -0.73 -2.48 2.36; C 2.48 1.23 2.35; C -2.88 -0.62 2.34; C 0.34 3.09 2.33; C -2.34 2.16 2.32; Si 2.79 2.70 -1.16; Si -0.96 -3.79 -1.16; C 1.68 -2.95 2.34; C 0.34 -3.41 2.34; Si -2.86 1.64 -2.55; C 3.29 -1.09 2.33; Si 2.82 -1.65 -2.60; Si -0.99 0.55 -4.05; C 3.56 0.30 2.33; Co 0.90 3.79 -1.78; C -2.07 -2.94 2.32; Co -2.85 -2.70 -1.78; C -3.15 -2.02 2.32; C 2.75 2.63 2.32; C 1.68 3.56 2.31; C -3.95 0.31 2.31; C -3.68 1.70 2.30; C -0.73 4.02 2.30; C -2.07 3.56 2.30; Si 4.64 -0.54 -1.15; Si 2.77 -3.78 -1.15; Si 2.77 0.54 -4.11; Si 0.90 -2.70 -4.11; Co -2.88 3.81 -1.80; Co -4.75 0.56 -1.81; Co 0.89 1.63 -4.84; Co -0.98 -1.61 -4.84; C 2.75 -3.87 2.31; C 0.07 -4.80 2.30; C 4.36 -2.02 2.30; C -2.34 -4.34 2.30; C 4.90 0.77 2.30; Si 4.65 1.64 -2.57; Si 0.89 -4.86 -2.57; C -4.49 -2.48 2.29; C 4.09 3.09 2.30; Si -4.74 -1.62 -2.56; Si 0.90 3.80 -4.07; C -0.16 0.40 5.64; Si -2.86 -2.70 -4.07; Si 0.89 -0.53 -5.59; C 0.91 -0.53 5.64; C -5.29 -0.16 2.29; C -1.50 -0.06 5.63; Co 2.78 -1.62 -4.88; Co -2.85 1.63 -4.84; C 0.11 1.79 5.64; C 0.65 -1.92 5.64; C 5.16 2.16 2.29; C 2.25 -0.06 5.64; C -1.77 -1.46 5.63; C -0.70 -2.39 5.64; Si -4.73 -3.79 -1.13; Si -2.86 -4.87 -2.55; C -5.56 -1.55 2.29; C 1.45 2.26 5.63; C -2.57 0.86 5.63; Co 4.65 3.80 -1.80; Si -2.86 3.80 -4.09; Si -4.74 0.55 -4.09; Si -0.98 2.71 -5.58; Si -2.85 -0.53 -5.58; C 2.52 1.33 5.63; C -0.96 2.72 5.64; C -3.68 -4.80 2.29; C -2.30 2.26 5.64; C 1.72 -2.85 5.63; C -4.75 -3.87 2.28; C 3.33 -0.99 5.64; C 4.36 4.48 2.30; C -3.11 -1.92 5.63; Si 2.76 2.72 -5.58; Si -0.98 -3.78 -5.58; C 3.06 -2.39 5.63; C -0.96 -3.78 5.64; C -3.91 0.40 5.63; Co 4.65 1.64 -4.87; C 1.72 3.65 5.63; Co 0.89 -4.87 -4.87; Co -4.73 -1.62 -4.86; C -0.70 4.11 5.64; C 3.86 1.79 5.63; C -4.18 -0.99 5.63; Si 6.51 2.72 -1.14; C 1.45 -4.24 5.63; Si 4.65 3.80 -4.08; C 0.65 4.58 5.64; Si 4.66 -0.53 -5.60; C -3.38 3.19 5.64; Si 2.77 -3.79 -5.59; C 4.67 -0.53 5.64; C 0.11 -4.71 5.64; Co -6.59 -2.71 -1.81; C -3.38 -3.31 5.64; C 6.50 2.63 2.28; Si 0.91 1.64 -7.14; Si -0.97 -1.61 -7.14; C -2.30 -4.24 5.64; Co -2.86 -4.87 -4.85; C 4.93 0.86 5.64; C 3.06 4.11 5.63; C 4.13 3.19 5.63; C -6.10 -4.34 2.29; Si 2.79 -1.61 -7.17; Si -2.84 1.64 -7.15; Co 0.91 -0.53 -7.89; C -5.52 -1.46 5.64; C 6.77 4.02 2.29; Si -6.60 -2.71 -4.10; Si -4.73 -3.79 -5.59; C -7.17 -3.41 2.30; C -4.72 -3.78 5.64; Co -2.84 -0.53 -7.88; Co -0.97 2.72 -7.89; C 6.28 1.33 5.64; C -5.79 -2.85 5.64; Si -6.61 -4.86 -2.56; C 5.47 3.65 5.64; Si 4.66 1.64 -7.16; Si 0.91 -4.86 -7.16; Si -4.72 -1.61 -7.16; Si -0.97 0.55 -8.66; Co 2.78 2.72 -7.88; Co -0.97 -3.78 -7.88; Si 6.53 2.71 -5.59; C 6.54 2.72 5.64; Si -2.84 -4.86 -7.15; Si 2.78 0.56 -8.66; Si 0.91 -2.69 -8.66; Co 2.79 -3.78 -7.89; Co 4.67 -0.53 -7.89; Si 0.91 1.64 9.04; Si -0.96 -1.62 9.04; Si 0.91 3.80 -8.66; Si -2.84 -2.69 -8.66; Co -6.61 -4.87 -4.86; C 8.11 4.48 2.30; Si 2.79 -1.61 9.04; Si -2.84 1.64 9.04; C -7.13 -3.32 5.63; Co -0.96 0.55 9.70; Si -2.84 3.80 -8.66; Si -4.72 0.56 -8.66; Co -4.72 -3.78 -7.89; Co 2.79 0.55 9.70; Co 0.91 -2.69 9.70; Si 0.91 -0.53 -10.18; Si 4.67 1.64 9.04; Si 0.91 -4.86 9.04; Si -4.72 -1.61 9.04; C -7.40 -4.71 5.63; Co 0.91 3.81 9.70; Co -2.84 -2.70 9.70; Si 4.66 3.81 -8.66; Si -2.84 -0.53 -10.18; Si -0.96 2.72 -10.18; Co 6.54 2.72 -7.89; Si -2.84 -4.86 9.04; Co -4.72 0.56 9.70; Co -2.84 3.80 9.70; Si -6.59 -4.86 -7.16; Si 2.79 2.72 -10.18; Si -0.96 -3.78 -10.18; C 8.15 4.58 5.63; Si 2.79 -3.78 -10.18; Si 4.67 -0.53 -10.18; Si -6.59 -2.70 -8.66; Co 4.67 3.80 9.70; Si -4.72 -3.78 -10.18; Co -6.59 -2.70 9.70; Si -6.59 -4.87 9.04; Si 6.54 2.72 -10.18"}, "run_times": ["r²SCAN+rVV10 stresses of the perfect crystal, for its lattice, in the DFT code (3 atoms): 8 s on 16 vCPUs (AMD EPYC).", "relaxations with the learned potential PET-MAD, which propose the guest's sites, 4 runs (96 to 192 atoms): 190 to 543 s each on 16 vCPUs (AMD EPYC).", "r²SCAN+rVV10 relaxation, 23 runs (96 to 193 atoms): 117 to 3,128 s each on 8 vCPUs (AMD EPYC, Intel Xeon).", "r²SCAN+rVV10 single point, with a search for lower electronic states, in the DFT code, 3 runs (96 to 97 atoms): 351 to 512 s each on 8 vCPUs (AMD EPYC).", "rev-vdW-DF2 stresses of the perfect crystal, for its lattice, in the DFT code (3 atoms): 11 s on 16 vCPUs (AMD EPYC).", "rev-vdW-DF2 single point, with a search for lower electronic states, in the DFT code, 2 runs (96 to 97 atoms): 358 to 696 s each on 8 vCPUs (AMD EPYC, Intel Xeon).", "RPBE+D4 stresses of the perfect crystal, for its lattice, in the DFT code (3 atoms): 8 s on 16 vCPUs (AMD EPYC).", "RPBE+D4 single point, with a search for lower electronic states, in the DFT code, 2 runs (96 to 97 atoms): 218 to 612 s each on 8 vCPUs (AMD EPYC, Intel Xeon).", "r²SCAN+rVV10 single point, with a search for lower electronic states, in the DFT code (192 atoms): 2,035 s on 16 vCPUs (Intel Xeon).", "r²SCAN+rVV10 single point, with a search for lower electronic states, in the DFT code, 9 runs (192 to 193 atoms): 41 to 113 s each on one H100.", "rev-vdW-DF2 single point, with a search for lower electronic states, in the DFT code (193 atoms): 1,080 s on 16 vCPUs (Intel Xeon).", "rev-vdW-DF2 single point, with a search for lower electronic states, in the DFT code, 4 runs (192 to 193 atoms): 24 to 35 s each on one H100.", "RPBE+D4 single point, with a search for lower electronic states, in the DFT code, 5 runs (192 to 193 atoms): 23 to 45 s each on one H100.", "r²SCAN+rVV10 relaxation, 5 runs (192 to 193 atoms): 27 to 52 s each on one H100.", "r²SCAN relaxation (97 atoms): 46 s on 8 vCPUs (AMD EPYC).", "r²SCAN single point, with a search for lower electronic states, in the DFT code, 2 runs (96 to 97 atoms): 453 to 497 s each on 8 vCPUs (AMD EPYC, Intel Xeon).", "r²SCAN relaxation (325 atoms): 18 s on one H100.", "r²SCAN single point, with a search for lower electronic states, in the DFT code, 2 runs (324 to 325 atoms): 99 to 104 s each on one H100."]}